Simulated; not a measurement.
{"film": "amorphous Sn–Zn oxide (Sn:Zn = 1:2)", "defect": "one added H", "series": "Added H atoms in amorphous Sn–Zn oxide (Sn:Zn = 1:2), from site to site", "method": "Plane-wave PAW DFT in our DFT code, at the one k-point (¼, ¼, ¼) and at the film's own fixed lattice. r²SCAN found the structures, with the middle of a smooth cutoff at 330 eV in the searches and then at 540 eV. HSE06, DD-PBE0 and HISS are single points at those structures, at 510 eV. DD-PBE0 has 1/ε∞ = 0.269 of exact exchange, by the film's calculated ε∞, and HISS is a double range-separated hybrid. An even number of electrons was relaxed without spin, and then tested for a lower magnetic state in r²SCAN, but in the hybrids only at saddles with a narrow gap. \"HSE06, relaxed\" is no single point, but has each structure converged again in HSE06. At each charge DFT relaxed starting structures about the site, and for a full shell that stayed there a learned potential proposed more. The lowest form at the site was taken, which needn't be the lowest in the cell. Where hops were searched, it then settled, step by step, into any lower minimum that it reaches with its electrons kept, either over less than 0.2 eV or, if that minimum is no hop away, by a way no higher than its lowest hop. Values are for the settled form unless they say otherwise. H was searched throughout one sphere, of radius 3.5 Å about an O, so its forms lie at different places. At +1 it's a hydroxyl. At −1 it was searched as H⁻ on metal, and separately as a hydroxyl beside two electrons that metals trap within 4.2 Å of the H, and a level takes the lower of those in each method unless it says otherwise. That second search mostly began by drawing two metals together as the O between them made way, or by making room for a lone pair on any Sn, Sb or Ge. It had no learned potential, hops or settling, so how fast its form arises is unknown, and charge 0 wasn't started from it. A hop moves an O or H by over 1.5 Å to another site, or changes what an H is bonded to. It keeps any trapped electrons at every minimum and saddle on its way, and in r²SCAN has a barrier back of at least 0.15 eV. Its barrier is r²SCAN's highest saddle over the start, with no zero-point energy or correction for images. Where it has several, those within 0.1 eV of that one were tested too, and some lower ones, as where its prefactor is large. Its rate adds the waiting time over any of them that lengthens the wait by a quarter or more in some method. An untested one may still be the slowest. A rate is along that one way, and counts no time in any minimum but the start. A hop's end may fall further. A single hop may be undone, so these aren't the activation energies of diffusion. Climbing-image nudged elastic bands (NEBs) ran towards the likeliest neighbouring minima. A saddle was sought at each hump, and any that converged was relaxed down both sides, until saddles, or NEBs with no hump, joined the two ends, or a few rounds had run. The lowest hops found are given, with each sort of end in turn. Rates are from harmonic transition-state theory with quantum modes and no thermal expansion, times Skodje and Truhlar's tunnelling factor for a parabolic barrier. A prefactor is one saddle's rate divided by exp(−barrier/kT), so it includes the zero-point energy, which the barrier leaves out. Every method's rate has r²SCAN's prefactor, in which any other mode within 15 cm⁻¹ of zero counts as 15. The modes are the whole cell's, at the lower cutoff. Structures and charges are r²SCAN's. A metal counts as bonded to O and to H within 2.6 and 2.35 Å for Sn and 2.5 and 2.25 Å for Zn. A bond to O is broken or made if it passes that by 0.15 Å on both sides. Coordinates are in Å from the O, the vacant site, the H or the middle of two H.", "film's_making": "The film is modelled by 6 cubic and periodic cells of 154 atoms, with no surface and no hydrogen of their own. They're fully oxidised (Sn at +4, Zn at +2), so no cation dopes them, and they have no carriers. A learned potential cooled each from a melt, at 30 K/ps from 1,900 to 700 K, at no pressure. Its cations began mixed at random, and cells so small can't show whether they would separate. 1 more of this film's cells was dropped for beginning to crystallise. r²SCAN relaxed the cells to zero pressure, though a cube keeps a shear stress, mostly of 1 to 2 GPa, and aged them: it put a vacancy (neutral, and +2) or a proton at each O, or a hydride beside each metal atom, relaxed, undid that and relaxed again, and kept forms that were over 0.04 eV lower with no O–O or metal–metal bond. A wider search can still find lower ones. A sputtered or ALD film isn't made so, and its structure may differ.", "known_errors": "A random sample of defects was repeated, across some tens of amorphous oxides of In or Sn with various other cations. At the same structures, 55 r²SCAN barriers differed in VASP by 0.04 eV (root mean square; 5% of their mean). Against the RPA at the same structures, 227 barriers differed by 14% of their mean in r²SCAN, 8% in HSE06, 7% in DD-PBE0 and 18% in HISS (root mean squares). On average r²SCAN's were 7% lower, and HISS's 7% higher. The following tests are of the same methods in amorphous In–Ga–Zn oxides, and not in this film. At 34 sites r²SCAN's search was repeated with twice the effort and another seed. Of their 50 lowest barriers, 37 stayed within 0.05 eV. The rest moved by a median of 24%, and three several-fold, mostly as the defect began in another form. At the full cutoff and with opposite finite differences, 12 hops' r²SCAN prefactors moved by 0.08 of a decade (root mean square; 20%), but the harmonic approximation itself wasn't tested. Converged again in cells eight times as large, in r²SCAN at the lower cutoff, 61 barriers moved by 0.10 eV (root mean square; 12% of their mean), and most where the defect rearranges the film widely. Nine more had saddles whose filled level lay over r²SCAN's conduction edge or within 0.3 eV of it, and at least four of those ionised. Even with their electrons kept at the defect, the nine fell by 25% on average (17% in HSE06 at those structures), and two by over 75%. ", "lab_check": "Nothing that this method gives for defects in this film has been checked against measurements. Against six measured amorphous oxides with Sn or Mg, HSE06's gaps were on average 31% too narrow, and HISS's and DD-PBE0's 12 and 15% off (root mean squares). What follows is of the same method in oxides of In, Ga and Zn alone. We found no measurement of single hops in a film, or of H⁻'s, so only H⁺'s long-range diffusion was tested. For H⁺ in crystalline In₂O₃, HSE06's diffusivity at 450 °C was 6 times the measured one, within our bar of 30 times, but its activation energy was 44% (0.21 eV) too high, which misses our bar of 25%. In amorphous InGaZnO₄, HSE06's diffusivity (a geometric mean of eight cells) was off from four measured ones by a factor of 12 (from the logarithms' root mean square), within the bar of 30, being about 12 times too low at 100 °C and 19 times too high at 400. Its activation energy was 54% (0.44 eV) over the slope through those four, which misses the bar of 25%, and the other methods' were 46 to 68% over. The search was widened after the first comparison, in which HSE06 had a factor of 14 and 61%. The four are from one study, by way of a later paper's figure, of films rich in H whose ratio we took to be 1:1:1, and don't lie on one line: deuterium's slope up to 200 °C is 0.89 eV, and H's from 300 °C is 1.29. In crystalline ZnO, where we set no bar as measured slopes disagree, HSE06's diffusivity at 300 °C was about 85 times two measured ones, which traps may lower. Models of films' anneals and transistors' drift that were built on like calculations have missed their tests against measurements.", "cell": {"atoms": "Sn22 Zn44 O88", "side_Å": 12.62, "film's_density_g/cm³": 5.98}, "site": "cell 5, site 130, an O that was chosen at random, apart from its cell's others", "charges": [{"charge": "+1", "start": {"hydrogen_is": "a hydroxyl", "hydrogen": [{"nearest_O_Å": 0.977, "next_O_Å": 2.14, "between_those_O_Å": 3.0, "nearest_O's_metals": "Zn at 2.05 Å (4 O), Zn at 2.06 Å (4 O), Sn at 2.60 Å (6 O)", "Bader_charge_e": 0.6}]}, "search": "16 relaxations at neighbouring places, 44 NEBs and 58 saddles", "hops": [{"hop": "the proton moves to another O", "saddles_on_the_way": 1, "H_moves_Å": [1.53], "film's_change": {"furthest_move": "Zn by 0.24 Å"}, "saddle": {"its_unstable_mode_moves_most": "H", "hydrogen": [{"nearest_O_Å": 1.212, "next_O_Å": 1.32, "between_those_O_Å": 2.51, "nearest_O's_metals": "Zn at 2.06 Å (4 O), Sn at 2.15 Å (6 O), Sn at 2.28 Å (6 O)", "Bader_charge_e": 0.62}], "atoms_within_3.5_Å_of_the_moving_H_xyz": "H 0.00 0.00 0.00; O 0.50 -1.10 -0.07; O -0.25 1.29 0.14; Zn 2.15 -0.27 -0.98; Zn 1.05 1.51 1.65; O -1.85 -0.62 1.70; O 1.31 0.08 -2.60; Zn 0.04 2.66 -1.32; Sn -2.04 1.40 1.71; O 2.12 -0.18 2.15; Sn 1.78 -2.09 1.33; Sn -0.32 -3.05 -0.94; O -0.44 1.33 2.94", "imaginary_wavenumber_cm⁻¹": 1184}, "end": {"hydrogen_is": "a hydroxyl", "hydrogen": [{"nearest_O_Å": 0.984, "next_O_Å": 1.95, "between_those_O_Å": 2.84, "nearest_O's_metals": "Zn at 2.10 Å (4 O), Sn at 2.17 Å (6 O), Sn at 2.25 Å (6 O)", "Bader_charge_e": 0.64}]}, "end_over_the_start_eV": {"r²SCAN": 0.28, "HSE06": 0.29, "DD-PBE0": 0.29, "HISS": 0.29, "HSE06, relaxed": 0.29}, "barrier_eV": {"r²SCAN": 0.59, "HSE06": 0.64, "DD-PBE0": 0.65, "HISS": 0.73, "HSE06, relaxed": 0.64}, "barrier's_range_across_methods": {"eV": 0.14, "percent_of_their_mean": 22}, "zero-point_change_eV": -0.14, "rates": {"100 °C": {"prefactor_THz": 910.0, "log10_of_the_rate_per_second": {"r²SCAN": 7.0, "HSE06": 6.3, "DD-PBE0": 6.1, "HISS": 5.1, "HSE06, relaxed": 6.4}, "range_in_decades": 1.9, "H's_rate_over_D's": 6.2}, "250 °C": {"prefactor_THz": 190.0, "log10_of_the_rate_per_second": {"r²SCAN": 8.6, "HSE06": 8.1, "DD-PBE0": 8.0, "HISS": 7.2, "HSE06, relaxed": 8.1}, "range_in_decades": 1.4, "H's_rate_over_D's": 3.5}, "400 °C": {"prefactor_THz": 86.0, "log10_of_the_rate_per_second": {"r²SCAN": 9.5, "HSE06": 9.2, "DD-PBE0": 9.0, "HISS": 8.5, "HSE06, relaxed": 9.2}, "range_in_decades": 1.1, "H's_rate_over_D's": 2.6}}}, {"hop": "the proton moves to another O", "saddles_on_the_way": 2, "H_moves_Å": [3.48], "film's_change": {"furthest_move": "Zn by 1.78 Å", "move_over_0.5_Å": "2 Zn and 2 O", "bonds_broken": "4 Zn–O", "bonds_made": "2 Zn–O"}, "saddle": {"its_unstable_mode_moves_most": "H", "hydrogen": [{"nearest_O_Å": 1.21, "next_O_Å": 1.26, "between_those_O_Å": 2.45, "nearest_O's_metals": "Sn at 2.09 Å (5 O), Sn at 2.14 Å (5 O), Zn at 2.22 Å (4 O)", "Bader_charge_e": 0.61}], "atoms_within_3.5_Å_of_the_moving_H_xyz": "H 0.00 0.00 0.00; O -0.94 0.52 0.56; O 0.73 -0.81 -0.64; Sn -1.43 -1.46 1.21; Sn -2.09 0.51 -1.19; Zn 0.95 0.47 -2.23; Zn 1.87 -1.20 1.10; O -0.58 1.69 -1.98; O 0.31 -1.47 2.25; O -2.53 -1.34 -0.50; Zn 1.28 -2.45 -1.53; O 3.08 0.19 0.74; Zn -1.81 2.33 1.51", "imaginary_wavenumber_cm⁻¹": 1064}, "end": {"hydrogen_is": "a hydroxyl", "hydrogen": [{"nearest_O_Å": 0.969, "next_O_Å": 2.45, "between_those_O_Å": 2.81, "nearest_O's_metals": "Zn at 2.08 Å (4 O), Sn at 2.16 Å (5 O), Sn at 2.24 Å (6 O)", "Bader_charge_e": 0.6}]}, "end_over_the_start_eV": {"r²SCAN": 0.63, "HSE06": 0.68, "DD-PBE0": 0.69, "HISS": 0.74, "HSE06, relaxed": 0.68}, "barrier_eV": {"r²SCAN": 1.15, "HSE06": 1.18, "DD-PBE0": 1.21, "HISS": 1.33, "HSE06, relaxed": 1.17}, "barrier's_range_across_methods": {"eV": 0.18, "percent_of_their_mean": 15}, "zero-point_change_eV": -0.16, "rates": {"100 °C": {"prefactor_THz": 4800.0, "log10_of_the_rate_per_second": {"r²SCAN": 0.1, "HSE06": -0.3, "DD-PBE0": -0.7, "HISS": -2.3, "HSE06, relaxed": -0.2}, "range_in_decades": 2.5, "H's_rate_over_D's": 5.2}, "250 °C": {"prefactor_THz": 1100.0, "log10_of_the_rate_per_second": {"r²SCAN": 3.9, "HSE06": 3.7, "DD-PBE0": 3.4, "HISS": 2.2, "HSE06, relaxed": 3.7}, "range_in_decades": 1.7, "H's_rate_over_D's": 3.2}, "400 °C": {"prefactor_THz": 510.0, "log10_of_the_rate_per_second": {"r²SCAN": 6.1, "HSE06": 5.9, "DD-PBE0": 5.7, "HISS": 4.7, "HSE06, relaxed": 5.9}, "range_in_decades": 1.4, "H's_rate_over_D's": 2.5}}}, {"hop": "the proton moves to another O", "saddles_on_the_way": 1, "H_moves_Å": [2.98], "film's_change": {"furthest_move": "Zn by 1.78 Å", "move_over_0.5_Å": "2 Zn and 2 O", "bonds_broken": "4 Zn–O", "bonds_made": "2 Zn–O"}, "saddle": {"its_unstable_mode_moves_most": "H", "hydrogen": [{"nearest_O_Å": 1.134, "next_O_Å": 1.32, "between_those_O_Å": 2.44, "nearest_O's_metals": "Sn at 2.06 Å (5 O), Sn at 2.08 Å (5 O)", "Bader_charge_e": 0.61}], "atoms_within_3.5_Å_of_the_moving_H_xyz": "H 0.00 0.00 0.00; O -1.13 -0.06 0.13; O 1.29 0.27 0.02; Sn -0.92 0.06 2.17; Zn 1.94 -1.30 -0.84; Sn -1.55 1.94 -0.27; Zn 1.45 1.73 -1.34; O -0.94 2.06 1.64; O -0.64 -1.95 2.03; Zn 2.29 0.19 1.77; O -1.75 1.25 -2.18; Zn -0.53 -0.10 -3.03; O 0.85 0.05 3.08; O -0.03 3.02 -1.10; O 1.62 -2.80 0.19; O 1.13 0.71 -3.04", "imaginary_wavenumber_cm⁻¹": 390}, "end": {"hydrogen_is": "a hydroxyl", "hydrogen": [{"nearest_O_Å": 0.97, "next_O_Å": 2.33, "between_those_O_Å": 2.68, "nearest_O's_metals": "Zn at 2.12 Å (4 O), Sn at 2.18 Å (5 O), Sn at 2.22 Å (6 O)", "Bader_charge_e": 0.6}]}, "end_over_the_start_eV": {"r²SCAN": 0.69, "HSE06": 0.75, "DD-PBE0": 0.77, "HISS": 0.85, "HSE06, relaxed": 0.75}, "barrier_eV": {"r²SCAN": 1.27, "HSE06": 1.25, "DD-PBE0": 1.27, "HISS": 1.31, "HSE06, relaxed": 1.24}, "barrier's_range_across_methods": {"eV": 0.07, "percent_of_their_mean": 5}, "zero-point_change_eV": -0.1, "rates": {"100 °C": {"prefactor_THz": 560.0, "log10_of_the_rate_per_second": {"r²SCAN": -2.4, "HSE06": -2.2, "DD-PBE0": -2.4, "HISS": -2.9, "HSE06, relaxed": -2.0}, "range_in_decades": 0.9, "H's_rate_over_D's": 2.9}, "250 °C": {"prefactor_THz": 250.0, "log10_of_the_rate_per_second": {"r²SCAN": 2.2, "HSE06": 2.3, "DD-PBE0": 2.2, "HISS": 1.8, "HSE06, relaxed": 2.4}, "range_in_decades": 0.6, "H's_rate_over_D's": 2.2}, "400 °C": {"prefactor_THz": 160.0, "log10_of_the_rate_per_second": {"r²SCAN": 4.7, "HSE06": 4.8, "DD-PBE0": 4.7, "HISS": 4.4, "HSE06, relaxed": 4.9}, "range_in_decades": 0.5, "H's_rate_over_D's": 1.9}}}]}, {"charge": "−1", "start": {"hydrogen_is": "H on metal", "hydrogen": [{"nearest_O_Å": 2.539, "its_metals": "Zn at 1.62 Å (3 O), Zn at 1.67 Å (3 O)", "Bader_charge_e": -0.42}]}, "search": "22 relaxations at neighbouring places, 13 NEBs and 20 saddles", "ionising": "It can give electrons to the conduction band, as it becomes a hydroxyl. In r²SCAN the lowest such way found has its top 1.08 eV over the start. That is only an upper bound, and has no rate, since the band lies well over its true edge at this k-point.", "hops": [{"hop": "H moves among the metals", "saddles_on_the_way": 2, "H_moves_Å": [1.99], "film's_change": {"furthest_move": "Zn by 0.97 Å", "move_over_0.5_Å": "1 Zn and 2 O", "bonds_broken": "1 Sn–O and 1 Zn–O", "bonds_made": "1 Sn–O and 1 Zn–O"}, "saddle": {"its_unstable_mode_moves_most": "H", "hydrogen": [{"nearest_O_Å": 2.529, "its_metals": "Zn at 1.99 Å (4 O), Zn at 2.10 Å (3 O), Sn at 2.14 Å (5 O)", "Bader_charge_e": -0.47}], "atoms_within_3.5_Å_of_the_moving_H_xyz": "H 0.00 0.00 0.00; Zn -0.90 -0.84 -1.57; Zn 1.96 0.71 -0.24; Sn -0.94 -1.13 1.56; O 0.77 -1.76 -1.64; O 0.26 0.15 2.53; O -2.05 -1.66 -0.14; O -1.22 2.20 0.92; O 2.55 -0.82 0.68; O 0.42 -2.63 1.33; O -0.83 0.60 -2.82; O 1.82 2.33 0.83; Sn 1.91 -2.54 -0.22; Zn 0.27 2.04 -2.49; O -2.57 -0.02 2.05; Sn 0.08 2.17 2.51", "imaginary_wavenumber_cm⁻¹": 273}, "end": {"hydrogen_is": "H on metal", "hydrogen": [{"nearest_O_Å": 2.443, "its_metals": "Sn at 1.81 Å (5 O), Zn at 1.92 Å (4 O)", "Bader_charge_e": -0.43}]}, "end_over_the_start_eV": {"r²SCAN": 0.65, "HSE06": 0.64, "DD-PBE0": 0.63, "HISS": 0.63, "HSE06, relaxed": 0.63}, "barrier_eV": {"r²SCAN": 0.89, "HSE06": 0.93, "DD-PBE0": 0.94, "HISS": 1.03, "HSE06, relaxed": 0.92}, "barrier's_range_across_methods": {"eV": 0.14, "percent_of_their_mean": 15}, "zero-point_change_eV": -0.08, "rates": {"100 °C": {"prefactor_THz": 110.0, "log10_of_the_rate_per_second": {"r²SCAN": 2.0, "HSE06": 1.5, "DD-PBE0": 1.4, "HISS": 0.1, "HSE06, relaxed": 1.6}, "range_in_decades": 1.9, "H's_rate_over_D's": 2.0}, "250 °C": {"prefactor_THz": 62.0, "log10_of_the_rate_per_second": {"r²SCAN": 5.2, "HSE06": 4.9, "DD-PBE0": 4.7, "HISS": 3.9, "HSE06, relaxed": 4.9}, "range_in_decades": 1.3, "H's_rate_over_D's": 1.6}, "400 °C": {"prefactor_THz": 48.0, "log10_of_the_rate_per_second": {"r²SCAN": 7.0, "HSE06": 6.7, "DD-PBE0": 6.6, "HISS": 6.0, "HSE06, relaxed": 6.8}, "range_in_decades": 1.0, "H's_rate_over_D's": 1.4}}}, {"hop": "H moves among the metals", "saddles_on_the_way": 1, "H_moves_Å": [3.02], "film's_change": {"furthest_move": "O by 1.33 Å", "move_over_0.5_Å": "1 O", "bonds_broken": "1 Zn–O", "bonds_made": "1 Zn–O"}, "saddle": {"its_unstable_mode_moves_most": "O", "hydrogen": [{"nearest_O_Å": 2.325, "its_metals": "Zn at 1.73 Å (3 O), Zn at 1.79 Å (3 O)", "Bader_charge_e": -0.45}], "moving_O's_metals": "Zn at 1.95 Å (4 O), Zn at 1.99 Å (4 O), Sn at 2.01 Å (5 O)", "atoms_within_3.5_Å_of_the_moving_O_xyz": "O 0.00 0.00 0.00; Zn 1.59 1.13 0.05; Zn -0.65 -0.22 -1.87; Sn -1.17 -1.47 0.70; Zn 1.96 -1.64 0.48; O -1.29 -2.05 -1.24; O -0.25 -1.37 2.51; Zn -0.72 2.65 0.95; O 2.67 -0.01 1.20; O 0.82 2.85 -0.19; H 1.08 -2.73 -0.53; O 0.88 0.17 -2.85; O -2.86 -0.51 1.00; O -2.55 0.18 -1.94; Zn -3.12 0.99 -0.21; O -1.26 1.94 2.59; Zn -0.89 0.26 3.37", "imaginary_wavenumber_cm⁻¹": 109}, "end": {"hydrogen_is": "H on metal", "hydrogen": [{"nearest_O_Å": 2.432, "its_metals": "Zn at 1.64 Å (3 O), Sn at 2.01 Å (5 O)", "Bader_charge_e": -0.45}]}, "end_over_the_start_eV": {"r²SCAN": 0.69, "HSE06": 0.74, "DD-PBE0": 0.75, "HISS": 0.83, "HSE06, relaxed": 0.74}, "barrier_eV": {"r²SCAN": 0.96, "HSE06": 0.99, "DD-PBE0": 1.0, "HISS": 1.07, "HSE06, relaxed": 0.99}, "barrier's_range_across_methods": {"eV": 0.12, "percent_of_their_mean": 12}, "zero-point_change_eV": -0.04, "rates": {"100 °C": {"prefactor_THz": 5.7, "log10_of_the_rate_per_second": {"r²SCAN": -0.2, "HSE06": -0.6, "DD-PBE0": -0.7, "HISS": -1.7, "HSE06, relaxed": -0.6}, "range_in_decades": 1.6, "H's_rate_over_D's": 1.3}, "250 °C": {"prefactor_THz": 4.4, "log10_of_the_rate_per_second": {"r²SCAN": 3.4, "HSE06": 3.1, "DD-PBE0": 3.0, "HISS": 2.3, "HSE06, relaxed": 3.1}, "range_in_decades": 1.1, "H's_rate_over_D's": 1.2}, "400 °C": {"prefactor_THz": 3.9, "log10_of_the_rate_per_second": {"r²SCAN": 5.4, "HSE06": 5.2, "DD-PBE0": 5.1, "HISS": 4.5, "HSE06, relaxed": 5.2}, "range_in_decades": 0.9, "H's_rate_over_D's": 1.1}}}]}], "note_on_the_runs": "A run of rough relaxations has up to four, with the time of all and the steps of the longest.", "run_times": ["rough r²SCAN relaxations of a search, in our DFT code, 10 runs (155 atoms): 268 to 1,012 s each on 4 vCPUs (AMD EPYC, Intel Xeon).", "rough r²SCAN bands, with their saddles and descents, in our DFT code, 57 runs (155 atoms): 189 to 4,745 s each on 4 vCPUs (AMD EPYC, Intel Xeon).", "r²SCAN saddle search and single point, in our DFT code, 6 runs (155 atoms): 176 to 758 s each on 8 vCPUs (AMD EPYC, Intel Xeon).", "single points in HSE06, DD-PBE0, HISS, with the search for lower states, in our DFT code, 10 runs (155 atoms): 35 to 37 s each on one H100.", "HSE06 saddle search and single point, in our DFT code, 5 runs (155 atoms): 24 to 29 s each on one H100.", "r²SCAN relaxation and single point, in our DFT code, 5 runs (155 atoms): 172 to 480 s each on 8 vCPUs (AMD EPYC, Intel Xeon).", "HSE06 relaxation and single point, in our DFT code, 5 runs (155 atoms): 20 to 21 s each on one H100.", "the whole cell's rough r²SCAN force constants, by finite differences, in our DFT code, 8 runs (155 atoms): 144 to 196 s each on one H100.", "single points in r²SCAN, HSE06, DD-PBE0, HISS, with the search for lower states, in our DFT code, 2 runs (155 atoms): 43 to 58 s each on one H100."]}